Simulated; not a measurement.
{"formula": "La3P2", "space_group": "P-3m1", "property": "a calculation that gave no result", "of": {"calculation": "magnetocrystalline anisotropy", "settings": {"functional": "r2SCAN", "self-consistent": false}}, "method": {"name": "magnetocrystalline anisotropy, for the crystal as relaxed in r²SCAN+rVV10", "program": "dft"}, "notes": ["The remaining notes are on the crystal's structure and ground state.", "r²SCAN+rVV10 can give a metal moments that are too large, or that the real one lacks, and can choose the wrong order."], "structure": {"cell": {"a": 4.209, "c": 10.354}, "sites": [["La", "1a", 0, 0, 0], ["La", "2d", "1/3", "2/3", 0.3265], ["P", "2d", "1/3", "2/3", 0.8272]], "relaxed_in": "r²SCAN+rVV10", "starting_structure": "a calculated one from the Open Quantum Materials Database"}, "ground_state": {"method": "r²SCAN+rVV10", "program": "dft", "energy_above_hull_meV_per_atom": 47, "magnetic_order": "ferromagnetic"}, "notes_on_the_results": {"notes": ["The anisotropy is not settled, since the spins' response to spin–orbit coupling could not be solved."]}, "run_times": {"this_calculation": ["r²SCAN single point with force-theorem magnetic anisotropy, stopped by an error, 2 runs (5 atoms, 243 k-points, spin-polarised): 36 to 51 s each on 16 vCPUs (AMD EPYC)."]}}